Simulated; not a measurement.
{"material": "HfO2, as a (101) film at +2% biaxial strain", "series": ["HfO2, in a cell of 32 formula units, as a film at +2% strain: the film's plane changes", "Fluorite oxides, in a cell of 32 formula units, as a (101) film at +2% strain: the host changes", "HfO2, in a cell of 32 formula units, as a (101) film: the strain changes"], "method": "Plane-wave PAW DFT in our DFT code, with static nuclei, in a neutral periodic cell of 32 formula units, Hf32O64. Structures were searched with the learned potential PET-MAD, which also proposed the steps, and relaxed on r²SCAN+rVV10's forces at the k-point (¼, ¼, ¼). Values in r²SCAN, PBEsol and LDA are each relaxed again in that functional, on its own lattice, and HSE06's are single points on the r²SCAN+rVV10 structures. Energies, gaps and charges are taken on four k-points that include Γ, after a search for lower electronic states, which also tries spin in the main method, and in the others if the gap is narrow. A gap is between the last filled and the first empty level there, a defect's included. The smooth cutoff is centred at 570 eV, or 510 eV in HSE06. The film is a bulk cell with no surfaces, whose plane is held at this strain from the same composition's stress-free polar phase (positive is tensile). It can stretch and shear out of that plane. The polar phase's long axis is a, its polar and spacer layers alternate along b, and its polar axis is c. Space groups are those of the pure oxides. The starting state was tested for a plateau by relaxing its atoms further, towards 0.001 eV/Å, and then its cell if they moved, and any fall of over 0.5 meV per formula unit was kept. The reversed states and any minimum on a route weren't tested so. Coordinations are Hoppe's effective ones, with their weighted bond lengths. Uniform reversal is a climbing elastic band on which the rows of anions along c are held in step, as is the ions' net shift along a and b. The atoms are otherwise free. A barrier is its top over the starting state. That top wasn't tested for a second unstable direction, so a lower way may lie beside it. The polarisation is half the charge that a reversal moves along c, by Berry phases. Those phases, and the images' and the reversed state's energies, are at (¼, ¼, ¼). The steepest slope is the field along c at which the band's own path would run downhill throughout. Nothing is relaxed in a field, so it only estimates the intrinsic coercive field. Real films switch by nuclei and moving walls, at lower fields. The free path holds no atoms, and its barrier depends on the cell's size. It was searched with PET-MAD, on which its way between the saddles rests. The other methods have only the saddle that is highest in the main one.", "known_errors": ["The checks against measurements give mean differences, for r²SCAN+rVV10 unless another method is named. Our marks were set beforehand. A value's is in brackets, and changes between compositions or stresses have to be within 50% of their size, with 80% going the right way.", "The polarisation by the tetragonal route, against spontaneous ones inferred from Y-doped HfO2 films: 12% off on 3 values (mark 20%). This met our marks.", "That polarisation, against √3 times the remanent one of (111) HfO2 films with Ce, Y or Zr: 2.1 times as large on 5 values (mark 20%); the changes are 46% off; 2 of 2 go the right way. This missed our marks. A remanent value counts only the part of a film that is polar and switches.", "The steepest slope of a uniform reversal's energy against its polarisation, on the route where it's least, against the coercive fields along c of (111) HfO2 films with Ce, Y or Zr: 7.7 times as large on 5 values (mark 50%). This missed our marks. Films switch by nuclei and moving walls.", "Barriers have no measured values. Other dopants weren't checked, nor the effects of vacancies or strain.", "VASP's r²SCAN+rVV10 differs by 4% on 22 barriers (of 74 meV per formula unit on average).", "In undoped crystals, on 24 barriers (of 106 meV per formula unit on average), the differences from the RPA are 5% for r²SCAN+rVV10, 7% for r²SCAN, 5% for PBEsol, 9% for LDA and 12% for HSE06.", "The free path is searched twice, the second time harder, and the lower sound one is kept. ", "Our DFT code warns that the Berry phases' mesh is coarse, but 2×2×4 k-points changed 15 polarisations by 0.3% at most.", "Another quasi-random arrangement of the dopants changed 48 uniform barriers by 11% on average, and 37 meV per formula unit at most."], "starting_state": {"r²SCAN+rVV10": {"a_b_c_A": [5.242, 5.119, 5.053], "angles_deg": [90.0, 92.1, 90.0], "volume_per_cation_site_A3": 33.87, "by_element": {"Hf": {"coordination": 6.7, "bond_A": 2.143, "bader_charge_e": 2.74}, "O": {"coordination": 3.4, "bond_A": 2.143, "bader_charge_e": -1.37}}, "mean_anion_shifts_from_fluorite_A": {"tetragonal_along_a": 0.356, "polar_along_c": 0.267, "antipolar_along_c": 0.266}, "mean_stress_in_the_plane_GPa": 7.4}, "gap_eV": {"r²SCAN+rVV10": 4.9, "HSE06": 6.07}}, "uniform_reversal": {"by the tetragonal structure": {"motion": "The threefold oxygens go back through their fluorite sites, and the same layers end polar.", "barrier_meV_per_formula_unit": {"r²SCAN+rVV10": 64.5, "r²SCAN": 61.3, "PBEsol": 60.5, "LDA": 62.6, "HSE06": 64.3}, "polarisation_uC_per_cm2": {"r²SCAN+rVV10": 48.7, "r²SCAN": 46.5, "PBEsol": 49.2, "LDA": 51.9}, "steepest_slope_as_a_field_there_and_back_MV_per_cm": {"r²SCAN+rVV10": [14.7, 14.6], "r²SCAN": [13.4, 13.6], "PBEsol": [14.2, 13.4], "LDA": [15.6, 15.6]}, "reversed_state's_energy_meV_per_formula_unit": {"r²SCAN+rVV10": 0.0, "r²SCAN": 0.0, "PBEsol": 0.0, "LDA": 0.0}, "r²SCAN+rVV10": {"tetragonal_minimum": "yes", "polarisation_normal_to_the_film_uC_per_cm2": 34.4, "anions'_mean_travel_against_the_cations_A": 0.535, "effective_charge_of_an_anion_over_that_travel_e": -1.92, "images": {"charge_switched_uC_per_cm2": [0.0, 6.7, 13.4, 20.9, 29.9, 43.0, 48.9, 53.8, 67.1, 76.3, 83.9, 90.6, 97.3], "energy_meV_per_formula_unit": [0.0, 8.4, 27.8, 48.7, 61.7, 64.5, 64.2, 64.4, 61.7, 48.8, 28.0, 8.5, 0.0], "largest_force_left_eV_per_A": 0.03}}, "top": {"r²SCAN+rVV10": {"a_b_c_A": [5.203, 5.119, 5.04], "angles_deg": [90.0, 92.7, 90.0], "volume_per_cation_site_A3": 33.53, "by_element": {"Hf": {"coordination": 6.3, "bond_A": 2.128, "bader_charge_e": 2.74}, "O": {"coordination": 3.2, "bond_A": 2.128, "bader_charge_e": -1.37}}, "mean_anion_shifts_from_fluorite_A": {"tetragonal_along_a": 0.298, "polar_along_c": 0.029, "antipolar_along_c": 0.064}, "mean_stress_in_the_plane_GPa": 2.7}, "gap_eV": {"r²SCAN+rVV10": 5.1, "HSE06": 6.27}}}, "with the layers changing roles": {"motion": "The spacer layers turn polar as the polar ones turn into spacers. Halfway is the Pbcn structure, or the tetragonal one where the antipolar shift vanishes.", "barrier_meV_per_formula_unit": {"r²SCAN+rVV10": 76.9, "r²SCAN": 51.7, "PBEsol": 74.5, "LDA": 113.6, "HSE06": 41.7}, "HSE06_along_the_band": {"about": "The r²SCAN+rVV10 top is image 4, where the start is 0. HSE06 was run on each inner image whose r²SCAN+rVV10 energy over the start is positive and exceeds 80% of HSE06's at that top, and its highest counts as its top. Its own path wasn't relaxed.", "energy_by_image_meV_per_formula_unit": {"2": 26.0, "3": 41.7, "4": 40.0, "5": 27.3, "6": 17.3, "7": 27.4, "8": 40.0, "9": 41.7, "10": 26.1}}, "another_way": "In r²SCAN+rVV10 this band keeps an antipolar shift halfway, as the Pbcn structure does. A second band to the same state, begun by the tetragonal structure, has a barrier of 64.5 meV per formula unit. So this route's other values aren't for the lowest way to that state.", "polarisation_uC_per_cm2": {"r²SCAN+rVV10": 48.7, "r²SCAN": 46.5, "PBEsol": 49.2, "LDA": 51.9}, "steepest_slope_as_a_field_there_and_back_MV_per_cm": {"r²SCAN+rVV10": [16.5, 16.5], "r²SCAN": [12.7, 12.8], "PBEsol": [16.1, 16.0], "LDA": [21.6, 21.6]}, "reversed_state's_energy_meV_per_formula_unit": {"r²SCAN+rVV10": 0.0, "r²SCAN": 0.0, "PBEsol": 0.0, "LDA": 0.0}, "antipolar_shift_near_halfway_A": {"r²SCAN+rVV10": 0.35, "r²SCAN": 0.37, "PBEsol": 0.35, "LDA": 0.33}, "r²SCAN+rVV10": {"polarisation_normal_to_the_film_uC_per_cm2": 34.4, "anions'_mean_travel_against_the_cations_A": 0.535, "effective_charge_of_an_anion_over_that_travel_e": -1.92, "images": {"charge_switched_uC_per_cm2": [0.0, 8.7, 17.7, 26.2, 34.6, 41.9, 48.8, 55.7, 62.8, 71.2, 79.7, 88.7, 97.3], "energy_meV_per_formula_unit": [0.0, 12.4, 41.6, 67.5, 77.1, 73.3, 69.5, 73.4, 77.1, 67.6, 41.8, 12.6, 0.0], "largest_force_left_eV_per_A": 0.03}}, "top": {"r²SCAN+rVV10": {"a_b_c_A": [5.465, 5.119, 5.084], "angles_deg": [90.0, 89.2, 90.0], "volume_per_cation_site_A3": 35.56, "by_element": {"Hf": {"coordination": 5.8, "bond_A": 2.095, "bader_charge_e": 2.74}, "O": {"coordination": 2.9, "bond_A": 2.095, "bader_charge_e": -1.37}}, "mean_anion_shifts_from_fluorite_A": {"tetragonal_along_a": 0.475, "polar_along_c": 0.088, "antipolar_along_c": 0.305}, "mean_stress_in_the_plane_GPa": 4.7}, "gap_eV": {"r²SCAN+rVV10": 5.54, "HSE06": 6.72}}}, "across the cation planes": {"motion": "The threefold oxygens go on through a plane of cations, by the Pbcm structure. That moves charge the opposite way to the other two routes.", "barrier_meV_per_formula_unit": {"r²SCAN+rVV10": 199.0, "r²SCAN": 211.9, "PBEsol": 199.2, "LDA": 198.3, "HSE06": 226.1}, "polarisation_uC_per_cm2": {"r²SCAN+rVV10": 70.8, "r²SCAN": 72.4, "PBEsol": 70.4, "LDA": 69.8}, "steepest_slope_as_a_field_there_and_back_MV_per_cm": {"r²SCAN+rVV10": [19.3, 19.3], "r²SCAN": [20.0, 19.9], "PBEsol": [19.5, 19.5], "LDA": [20.3, 20.2]}, "reversed_state's_energy_meV_per_formula_unit": {"r²SCAN+rVV10": 0.0, "r²SCAN": 0.0, "PBEsol": 0.0, "LDA": 0.0}, "r²SCAN+rVV10": {"polarisation_normal_to_the_film_uC_per_cm2": 50.1, "anions'_mean_travel_against_the_cations_A": 0.729, "effective_charge_of_an_anion_over_that_travel_e": -2.06, "images": {"charge_switched_uC_per_cm2": [0.0, 8.1, 19.8, 35.3, 52.6, 70.8, 89.0, 106.4, 121.9, 133.6, 141.7], "energy_meV_per_formula_unit": [0.0, 12.1, 52.5, 115.8, 174.8, 198.7, 174.7, 115.6, 52.2, 11.9, 0.0], "largest_force_left_eV_per_A": 0.05}}, "top": {"r²SCAN+rVV10": {"a_b_c_A": [5.263, 5.119, 4.967], "angles_deg": [90.0, 92.8, 90.0], "volume_per_cation_site_A3": 33.41, "by_element": {"Hf": {"coordination": 6.1, "bond_A": 2.128, "bader_charge_e": 2.73}, "O": {"coordination": 3.0, "bond_A": 2.115, "bader_charge_e": -1.36}}, "mean_anion_shifts_from_fluorite_A": {"tetragonal_along_a": 0.356, "polar_along_c": 0.621, "antipolar_along_c": 0.621}, "mean_stress_in_the_plane_GPa": 10.6}, "gap_eV": {"r²SCAN+rVV10": 4.74, "HSE06": 5.71}}}}, "easiest_uniform_route": {"r²SCAN+rVV10": "by the tetragonal structure or with the layers changing roles (within 2 meV)", "r²SCAN": "with the layers changing roles", "note": "r²SCAN+rVV10 counts the second band with the layers changing roles. The other methods have only the first bands."}, "lowest_free_path_found": {"search": "PET-MAD relaxed 14 paths, towards 3 reversed states. The one that was kept, by its r²SCAN+rVV10 top, began as the route across the cation planes, taken by single rows of oxygen. It has 8 high summits in PET-MAD, of which r²SCAN+rVV10 refined 2. No path began from the second, lower band with the layers changing roles, which might have led to a lower one.", "barrier_meV_per_formula_unit": {"r²SCAN+rVV10": 54.4, "r²SCAN": 54.7, "PBEsol": 50.1, "LDA": 52.7}, "r²SCAN+rVV10": {"barrier_eV_per_cell": 1.74, "barrier_over_the_lowest_uniform_one": 0.84, "rows_of_oxygen_at_the_top": {"under a fifth of the way": 4, "on their way": 4, "over four fifths of the way": 0}}, "top": {"r²SCAN+rVV10": {"a_b_c_A": [5.23, 5.119, 5.074], "angles_deg": [88.6, 92.0, 88.7], "volume_per_cation_site_A3": 33.92, "by_element": {"Hf": {"coordination": 6.7, "bond_A": 2.141, "bader_charge_e": 2.73}, "O": {"coordination": 3.4, "bond_A": 2.139, "bader_charge_e": -1.37}}, "mean_anion_shifts_from_fluorite_A": {"tetragonal_along_a": 0.338, "polar_along_c": 0.41, "antipolar_along_c": 0.406}, "mean_stress_in_the_plane_GPa": 7.7}, "gap_eV": {"r²SCAN+rVV10": 4.89, "HSE06": 6.04}}}, "changes": {"from": "HfO2, as a (101) film at 0% biaxial strain", "the barrier to uniform reversal by the tetragonal structure, in meV per formula unit": {"r²SCAN+rVV10": -23.0, "r²SCAN": -25.1, "PBEsol": -21.0, "LDA": -18.2, "HSE06": -18.9, "methods_agree_on_the_sign": "yes"}, "the barrier to uniform reversal with the layers changing roles, in meV per formula unit": {"r²SCAN+rVV10": 1.0, "r²SCAN": -2.8, "PBEsol": 4.0, "LDA": 13.9, "HSE06": -1.0, "methods_agree_on_the_sign": "no"}, "the barrier to uniform reversal across the cation planes, in meV per formula unit": {"r²SCAN+rVV10": 25.8, "r²SCAN": 24.8, "PBEsol": 23.6, "LDA": 25.9, "HSE06": 25.0, "methods_agree_on_the_sign": "yes"}, "the barrier on the lowest free path found, in meV per formula unit": {"methods_agree_on_the_sign": "yes"}, "the polarisation that reverses by the tetragonal structure, in μC/cm²": {"r²SCAN+rVV10": -5.3, "r²SCAN": -5.6, "PBEsol": -5.2, "LDA": -4.9, "methods_agree_on_the_sign": "yes"}, "the polarisation that reverses across the cation planes, in μC/cm²": {"r²SCAN+rVV10": 2.7, "r²SCAN": 3.1, "PBEsol": 2.7, "LDA": 2.4, "methods_agree_on_the_sign": "yes"}}, "r²SCAN+rVV10_structure_at_the_top_by_the_tetragonal_structure": {"cell_A": [[10.405, -0.002, -0.212], [0.0, 10.238, 0.0], [-0.267, -0.002, 10.077]], "fractional_positions": {"Hf": "0.0055 0.0080 0.0135; 0.0048 0.0079 0.5140; 0.9950 0.2565 0.2678; 0.9949 0.2570 0.7678; 0.0055 0.5080 0.0134; 0.0048 0.5079 0.5140; 0.9950 0.7565 0.2677; 0.9950 0.7571 0.7678; 0.2446 0.9931 0.2680; 0.2453 0.9932 0.7675; 0.2552 0.2423 0.0137; 0.2551 0.2418 0.5137; 0.2446 0.4931 0.2680; 0.2452 0.4932 0.7675; 0.2552 0.7423 0.0137; 0.2551 0.7418 0.5137; 0.5048 0.0079 0.0140; 0.5055 0.0080 0.5135; 0.4949 0.2571 0.2678; 0.4949 0.2566 0.7678; 0.5048 0.5079 0.0140; 0.5055 0.5081 0.5135; 0.4949 0.7571 0.2678; 0.4950 0.7566 0.7678; 0.7453 0.9932 0.2675; 0.7446 0.9931 0.7680; 0.7551 0.2418 0.0137; 0.7552 0.2423 0.5137; 0.7452 0.4932 0.2675; 0.7446 0.4931 0.7680; 0.7551 0.7418 0.0137; 0.7552 0.7423 0.5137", "O": "0.1564 0.1243 0.1372; 0.1019 0.1261 0.3874; 0.1563 0.1240 0.6371; 0.1021 0.1273 0.8875; 0.0907 0.3818 0.1505; 0.1508 0.3768 0.3994; 0.0909 0.3818 0.6506; 0.1510 0.3780 0.8996; 0.1564 0.6243 0.1372; 0.1019 0.6261 0.3874; 0.1563 0.6240 0.6371; 0.1021 0.6273 0.8875; 0.0907 0.8817 0.1504; 0.1509 0.8768 0.3993; 0.0909 0.8818 0.6505; 0.1510 0.8779 0.8996; 0.4064 0.1267 0.1368; 0.3521 0.1233 0.3873; 0.4062 0.1252 0.6373; 0.3520 0.1234 0.8874; 0.3409 0.3691 0.1502; 0.4008 0.3728 0.3995; 0.3407 0.3675 0.6507; 0.4010 0.3726 0.8994; 0.4064 0.6267 0.1368; 0.3521 0.6233 0.3873; 0.4062 0.6252 0.6373; 0.3520 0.6234 0.8874; 0.3410 0.8691 0.1502; 0.4008 0.8728 0.3994; 0.3408 0.8676 0.6507; 0.4010 0.8726 0.8993; 0.6563 0.1239 0.1370; 0.6021 0.1272 0.3875; 0.6564 0.1242 0.6371; 0.6019 0.1261 0.8873; 0.5909 0.3817 0.1505; 0.6510 0.3779 0.3996; 0.5907 0.3817 0.6504; 0.6508 0.3767 0.8993; 0.6563 0.6239 0.1370; 0.6021 0.6272 0.3875; 0.6564 0.6242 0.6371; 0.6019 0.6261 0.8873; 0.5910 0.8817 0.1504; 0.6510 0.8779 0.3995; 0.5908 0.8817 0.6504; 0.6508 0.8767 0.8993; 0.9062 0.1252 0.1373; 0.8520 0.1233 0.3874; 0.9064 0.1267 0.6368; 0.8521 0.1233 0.8873; 0.8407 0.3675 0.1507; 0.9010 0.3726 0.3994; 0.8409 0.3691 0.6502; 0.9008 0.3727 0.8995; 0.9062 0.6252 0.1373; 0.8520 0.6233 0.3874; 0.9064 0.6267 0.6368; 0.8521 0.6233 0.8873; 0.8408 0.8676 0.1507; 0.9010 0.8726 0.3993; 0.8410 0.8691 0.6502; 0.9008 0.8728 0.8994"}}, "run_times": ["tighter r²SCAN+rVV10 relaxations of the phases in our DFT code, 7 runs (96 atoms): 50 to 179 s each on 8 vCPUs (AMD EPYC, Intel Xeon).", "one route's r²SCAN+rVV10 relaxations and elastic bands in our DFT code, with starts and steps from PET-MAD, 4 runs (96 atoms): 798 to 2,402 s each on 8 vCPUs (AMD EPYC, Intel Xeon).", "a search for paths with PET-MAD, and its r²SCAN+rVV10 saddles in our DFT code, 2 runs (96 atoms): 1,315 to 2,875 s each on 16 vCPUs (Intel Xeon).", "r²SCAN+rVV10 single points in our DFT code, with a search for lower electronic states and Bader charges (96 atoms): 2,187 s on 8 vCPUs (Intel Xeon).", "the phases, bands and saddle relaxed again in r²SCAN, in our DFT code, with steps from PET-MAD (96 atoms): 2,934 s on 8 vCPUs (AMD EPYC).", "tighter r²SCAN relaxations of the phases in our DFT code (96 atoms): 1,856 s on 8 vCPUs (Intel Xeon).", "r²SCAN single points in our DFT code, with a search for lower electronic states (96 atoms): 3,424 s on 8 vCPUs (Intel Xeon).", "the phases, bands and saddle relaxed again in PBEsol, in our DFT code, with steps from PET-MAD (96 atoms): 2,615 s on 8 vCPUs (AMD EPYC).", "tighter PBEsol relaxations of the phases in our DFT code (96 atoms): 369 s on 8 vCPUs (AMD EPYC).", "PBEsol single points in our DFT code, with a search for lower electronic states (96 atoms): 170 s on 8 vCPUs (AMD EPYC).", "the phases, bands and saddle relaxed again in LDA, in our DFT code, with steps from PET-MAD (96 atoms): 2,368 s on 8 vCPUs (AMD EPYC).", "tighter LDA relaxations of the phases in our DFT code (96 atoms): 231 s on 8 vCPUs (AMD EPYC).", "LDA single points in our DFT code, with a search for lower electronic states (96 atoms): 662 s on 8 vCPUs (Intel Xeon).", "HSE06 single points in our DFT code, with a search for lower electronic states, 2 runs (96 atoms): 84 to 98 s each on one H100.", "r²SCAN+rVV10 single points in our DFT code, with a search for lower electronic states and Berry phases (96 atoms): 9,645 s on 8 vCPUs (Intel Xeon).", "r²SCAN single points in our DFT code, with a search for lower electronic states and Berry phases (96 atoms): 2,285 s on 8 vCPUs (AMD EPYC).", "PBEsol single points in our DFT code, with a search for lower electronic states and Berry phases (96 atoms): 604 s on 8 vCPUs (AMD EPYC).", "LDA single points in our DFT code, with a search for lower electronic states and Berry phases (96 atoms): 470 s on 8 vCPUs (AMD EPYC).", "r²SCAN+rVV10 single points in our DFT code, with a search for lower electronic states (96 atoms): 344 s on 8 vCPUs (Intel Xeon)."]}